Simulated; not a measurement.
{"formula": "Ba2IrAgN", "space_group": "P4/mmm", "property": "relaxed structure and formation energy", "method": {"name": "r²SCAN+rVV10", "program": "dft", "known_error": "On compounds with a large volume per atom in our tests, it missed measured formation enthalpies by 0.06 eV per atom and volumes by 1.7% on average. Its competing phases and elements may have used one too. Put on one zero, their energies agreed within 0.13 meV per atom in nine of ten, but about one magnetic run in fifty ended in another state."}, "notes": ["A learned potential took the relaxation's first steps, and DFT finished it. No distortion of lower symmetry was looked for, except any that an order of spins or orbitals brings, so the crystal may be unstable against one.", "The values with spin–orbit coupling rest on a further run, with no atom moved. All the others leave it out.", "The hull is built from a list of measured and predicted phases of these elements, in the same method. Most of those were relaxed by a learned potential and then loosely by DFT, which in a few left the potential's cell as it was.", "In our tests the cohesive energies of 22 transition metals missed by 0.4 eV per atom on average, and a compound carries its elements' errors in proportion.", "The states at the Fermi level are averaged over about 0.1 eV.", "The formation energy is relative to bcc Ba, fcc Ir, fcc Ag and N₂ molecules.", "Our list of phases has no other structure of this formula, so none was compared."], "values": {"formation_energy_eV_per_atom": -0.566, "energy_above_hull_meV_per_atom": 0, "cohesive_energy_eV_per_atom": 4.57, "band_gap_eV": 0.0, "states_at_fermi_level_per_eV_per_atom": 0.37, "unenhanced_sommerfeld_coefficient_mJ_per_K2_per_mol_of_atoms": 0.87, "density_g_per_cm3": 7.84, "volume_Å3_per_atom": 24.95, "magnetic_order": "none", "formation_energy_with_spin_orbit_eV_per_atom": -0.559, "band_gap_with_spin_orbit_eV": 0.0, "states_at_fermi_level_with_spin_orbit_per_eV_per_atom": 0.37, "dimensions_of_bonding": 3, "is_polar": false, "nearest_neighbours_Å": {"Ir–N": 1.88, "Ba–N": 2.88, "Ba–Ag": 3.44}, "neighbours": {"Ba": "2 N at 2.88 Å (180° apart), 4 Ir at 3.44 Å and 4 Ag at 3.44 Å", "Ir": "2 N at 1.88 Å (180° apart) and 8 Ba at 3.44 Å", "Ag": "8 Ba at 3.44 Å and 2 Ag at 3.76 Å", "N": "2 Ir at 1.88 Å (180° apart) and 4 Ba at 2.88 Å [NIr₂Ba₄ octahedron]"}, "shortest_distances_of_other_pairs_Å": {"Ba–Ba": 3.76, "Ir–Ir": 3.76}, "lowest_mixture_of_other_formulas": [{"formula": "BaIrN", "space_group": "P4/mmm", "share_of_atoms": 0.6, "formation_energy_eV_per_atom": -0.712, "structure_is_from": "our own calculations"}, {"formula": "BaAg", "space_group": "Pnma", "share_of_atoms": 0.4, "formation_energy_eV_per_atom": -0.242, "structure_is_from": "the Materials Project"}], "energy_above_that_mixture_meV_per_atom": -42}, "structure": {"cell": {"a": 5.758, "c": 3.763}, "sites": [["Ba", "2e", 0, 0.5, 0.5], ["Ir", "1a", 0, 0, 0], ["Ag", "1c", 0.5, 0.5, 0], ["N", "1b", 0, 0, 0.5]], "relaxed_in": "r²SCAN+rVV10", "before_relaxation": {"source": "a calculated one from the Open Quantum Materials Database", "space_group": "P4/mmm", "cell": {"a": 5.853, "c": 3.801}, "sites": [["Ba", "2e", 0, 0.5, 0.5], ["Ir", "1a", 0, 0, 0], ["Ag", "1c", 0.5, 0.5, 0], ["N", "1b", 0, 0, 0.5]]}}, "notes_on_the_results": {"notes": ["The relaxed crystal is itself among the listed phases, one from OQMD.", "No lower state came from starting with parallel spins."]}, "run_times": {"relaxation_and_ground_state": ["The learned potential PET-MAD, first guess at the structure, which DFT may not use (5 atoms): 12 s on 4 vCPUs (AMD EPYC).", "r²SCAN+rVV10 single point, 5 runs (5 atoms): from 8 s (250 k-points, light settings) to 11 s (648 k-points) on 4 vCPUs (AMD EPYC), summing to 50 s.", "r²SCAN+rVV10 relaxation (5 atoms, 300 k-points, 5 steps): 16 s on 4 vCPUs (AMD EPYC).", "r²SCAN+rVV10 relaxation (5 atoms, 648 k-points, 3 steps): 10 s on 16 vCPUs (AMD EPYC).", "r²SCAN+rVV10 single point with band energies (5 atoms, 350 k-points, bands at 165 k-points): 13 s on 4 vCPUs (AMD EPYC).", "r²SCAN+rVV10 single point with density of states (5 atoms, 200 k-points, 1,600-point k-mesh for the density of states): 11 s on 4 vCPUs (AMD EPYC).", "r²SCAN+rVV10+SOC single point with density of states (5 atoms, 200 k-points, 1,600-point k-mesh for the density of states): 18 s on 16 vCPUs (AMD EPYC).", "Together these used 14 vCPU-minutes."]}}